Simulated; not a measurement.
{"formula": "C12H8CuN2O4", "space_group": "Cc", "property": "refractive index and optical absorption", "method": {"name": "r²SCAN+rVV10 by independent particles, moved to HSE06's gap, without excitons, local fields, phonons or spin–orbit coupling", "program": "dft", "known_error": "We have no test on magnets, and in our tests on 54 other crystals with direct gaps over 1.2 eV, it missed the refractive index measured below the gap by 3% on average."}, "notes": ["The onsets share the error of HSE06's gap. In our tests on nine magnetic oxides of copper, HSE06's gap was always wider than the measured one, by 1.4 eV on average.", "Coordinates of k are in the reciprocal axes of the conventional cell.", "The remaining notes are on the crystal's structure and ground state.", "r²SCAN binds monovalent Cu in oxides too weakly against divalent Cu and the metal, by about 0.1 eV for each Cu atom in our test against measurement. So it makes Cu₂O unstable against CuO and Cu, though the real one is stable.", "Without a U, the gap in r²SCAN+rVV10 of a compound with moments on an open d shell can be several times too narrow.", "r²SCAN+rVV10 can choose the wrong magnetic order, or give one to a crystal that really has none."], "caution": "Some of these results are doubtful; see the notes after them.", "values": {"refractive_index_at_long_wavelengths": 1.62, "electronic_permittivity": 2.64, "refractive_index_at_589_nm": 1.65, "refractive_index_at_589_nm_by_polarisation": {"at 25° from c": 1.61, "at 32° from a": 1.66, "along b": 1.69}, "birefringence_at_long_wavelengths": 0.068, "birefringence_at_589_nm": 0.075, "abbe_number": 33, "onset_of_direct_absorption_at_1_per_μm_eV": 4.75, "onset_above_band_gap_eV": 0.75, "onset_of_direct_absorption_at_10_per_μm_eV": 5.92, "direct_absorption_at_589_nm_per_μm": 0, "efficiency_of_an_ideal_solar_cell_0.5_μm_thick_by_direct_absorption_percent": 0.0}, "structure": {"cell": {"a": 4.871, "b": 24.579, "c": 11.019, "beta": 96.58}, "sites": [["N", "4a", 0, 0.0554, 0], ["N", "4a", 0.1854, 0.325, 0.2808], ["H", "4a", 0.0488, 0.462, 0.7097], ["H", "4a", 0.1972, 0.4994, 0.9448], ["H", "4a", 0.2291, 0.277, 0.7913], ["H", "4a", 0.2976, 0.2544, 0.0309], ["H", "4a", 0.326, 0.1058, 0.0641], ["H", "4a", 0.387, 0.4281, 0.093], ["H", "4a", 0.404, 0.1922, 0.9019], ["H", "4a", 0.4555, 0.337, 0.1533], ["Cu", "4a", 0.3368, 0.3865, 0.3859], ["C", "4a", 0.2052, 0.2651, 0.1123], ["C", "4a", 0.2339, 0.0226, 0.6633], ["C", "4a", 0.2345, 0.066, 0.0725], ["C", "4a", 0.2926, 0.3109, 0.179], ["C", "4a", 0.3552, 0.0655, 0.7514], ["C", "4a", 0.3577, 0.028, 0.1542], ["C", "4a", 0.3831, 0.4938, 0.5065], ["C", "4a", 0.3912, 0.2526, 0.7589], ["C", "4a", 0.3893, 0.3167, 0.5813], ["C", "4a", 0.4882, 0.2062, 0.8206], ["C", "4a", 0.4915, 0.4667, 0.0875], ["C", "4a", 0.5001, 0.2675, 0.6523], ["O", "4a", 0.0183, 0.1711, 0.9898], ["O", "4a", 0.1093, 0.4413, 0.2912], ["O", "4a", 0.186, 0.3408, 0.6123], ["O", "4a", 0.2056, 0.1036, 0.7779]], "relaxed_in": "r²SCAN+rVV10", "starting_structure": "a measured one from the Crystallography Open Database"}, "ground_state": {"method": "r²SCAN+rVV10", "program": "dft", "energy_above_hull_meV_per_atom": 248, "magnetic_order": "antiferromagnetic", "kind_of_order_is_decided_in_this_method": false}, "notes_on_the_results": {"notes": ["Every transition is moved up by 2.16 eV, which makes the least direct gap 4.06 eV, as in HSE06. The band gap in HSE06 is 4.00 eV, and without phonons nothing is absorbed between the two.", "The transition across r²SCAN+rVV10's least direct gap, at the zone-boundary point k = (0, 1, 0), is forbidden or nearly so: its Kane energy 2|p|²/m is under 0.01 eV. The first transition at that point whose mean Kane energy is 1 eV or more lies 2.68 eV higher.", "Direct absorption that is under 1 per μm, but can still matter in a thick piece, begins at the least direct gap of 4.06 eV.", "Some polarisation reaches 1 per μm at 4.30 eV, but from 4.39 to 4.71 eV none does, and only at 4.78 eV do they all. The first polarisation lies nearly perpendicular to the bc plane and the last at 32° from a, 35° apart. In between, the strongest absorption falls back to 0.00 per μm, at 4.61 eV.", "Up to 11 eV, the mean ε₂, smoothed by 0.1 eV, has peaks of 3.0 at 6.3 eV, 3.4 at 7.4 eV and 1.3 at 9.0 eV.", "The shift exceeds the gap that it corrects, so the strength of the absorption near the edge is uncertain. Where that absorption is strong, the index is uncertain too, even at long wavelengths. In a magnet one shift for all transitions is crude, and those within an ion's own shell, which colour many such crystals, are missing.", "A weaker band lies below the main absorption, and the onset at 1 per μm may be either's.", "The remaining notes are on the crystal's structure and ground state.", "The magnetic order is undecided, since the lowest states are too close to rank with confidence.", "The gap depends on the order: in r²SCAN+rVV10 and on the same k-points, another state, with a net moment of 1.0 μB per formula unit, has a gap that is 0.07 eV narrower."]}, "run_times": {"this_property": ["HSE06 single point with band energies (54 atoms, 15 k-points, bands at 5 k-points, spin-polarised): 83 s on 32 vCPUs (AMD EPYC).", "r²SCAN+rVV10 single point with independent-particle optics (54 atoms, 81 k-points, 256 bands, k·p interpolation between the k-points, spin-polarised): 5.3 min on 16 vCPUs (AMD EPYC).", "r²SCAN+rVV10 single point with independent-particle optics (54 atoms, 81 k-points, 1 k-point for the optics, 74 empty bands, spin-polarised): 4.6 min on 16 vCPUs (AMD EPYC).", "Together these used 3.4 vCPU-hours."]}}